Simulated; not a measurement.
{"material": "amorphous Ta₆₀La₂₃Al₁₇ oxide", "nominal_atomic_percent": {"Al": 5.48, "La": 7.42, "O": 67.74, "Ta": 19.35}, "how_its_cells_were_made": "The learned potential PET-MAD-S 1.6 cooled 6 melts of about 99 atoms (starting temperature 3900 to 4400 K) at 85 to 97 K/ps, with its pressure corrected to DFT's, to 45% of their starting temperature, and then to 300 K in a few ps. VASP, in r²SCAN+rVV10 without spin, then relaxed each glass's atoms and volume at 0 K. Springs kept the hot anions from pairing. So fast a quench leaves more disorder than a real glass has, and the composition may really crystallise or unmix.", "cell": "Number 5 of 6. One cell's values scatter about the glass's.", "atoms_in_the_cell": {"Al": 5, "La": 8, "O": 67, "Ta": 19}, "structure": {"method": "A learned potential's quench, last relaxed in r²SCAN+rVV10 by our DFT code.", "cubic_cell_side_angstrom": 11.102, "positions_angstrom": {"Al": [[2.24, 5.31, 7.28], [4.91, 6.38, 8.17], [8.86, 2.28, 4.9], [7.33, 2.34, 7.64], [7.89, 0.17, 10.2]], "La": [[10.3, 6.58, 0.76], [6.96, 1.5, 1.99], [3.87, 7.41, 2.89], [0.67, 2.33, 1.66], [1.43, 0.3, 6.01], [2.46, 8.36, 9.57], [5.39, 4.14, 5.44], [7.74, 7.73, 5.23]], "O": [[4.79, 1.02, 1.25], [4.13, 10.04, 10.12], [5.5, 5.91, 1.82], [4.58, 4.43, 0.11], [5.16, 0.15, 3.67], [5.34, 9.07, 1.81], [7.42, 4.04, 6.79], [2.72, 5.53, 1.47], [10.18, 3.95, 0.74], [7.09, 10.52, 6.11], [5.76, 2.0, 6.9], [7.34, 0.68, 8.59], [10.86, 0.03, 1.75], [0.79, 9.76, 10.93], [4.17, 10.65, 6.2], [1.73, 10.34, 8.32], [6.09, 5.55, 9.35], [10.99, 8.57, 8.96], [7.37, 7.99, 3.01], [3.98, 5.39, 7.0], [6.84, 10.49, 0.25], [9.2, 8.61, 0.94], [1.44, 6.43, 4.19], [10.43, 6.81, 5.49], [0.7, 8.02, 2.28], [9.96, 0.88, 4.49], [7.65, 3.36, 9.03], [2.63, 8.56, 4.81], [4.21, 8.03, 7.71], [8.08, 5.66, 1.59], [2.96, 2.86, 2.07], [2.05, 1.2, 3.93], [9.64, 3.94, 5.02], [7.15, 3.64, 0.54], [1.41, 1.99, 7.59], [1.77, 3.35, 10.87], [2.71, 11.07, 1.85], [4.04, 5.23, 3.8], [10.53, 0.05, 7.42], [8.62, 1.55, 11.03], [7.28, 5.4, 4.35], [8.44, 5.39, 10.18], [10.25, 3.43, 9.13], [0.45, 1.18, 10.11], [9.31, 6.29, 7.78], [3.71, 6.35, 9.58], [8.65, 1.61, 6.64], [9.73, 8.84, 4.1], [10.13, 5.82, 3.14], [0.79, 10.0, 3.68], [2.91, 8.78, 1.05], [1.32, 6.8, 7.59], [8.69, 2.89, 2.99], [1.3, 4.44, 6.12], [0.78, 3.72, 3.42], [9.03, 8.94, 7.0], [5.33, 8.13, 4.95], [6.54, 6.51, 7.21], [5.34, 3.03, 2.91], [1.26, 6.39, 10.63], [6.81, 7.43, 0.13], [7.12, 1.78, 4.59], [0.5, 8.95, 6.15], [8.14, 10.57, 2.61], [9.17, 10.39, 9.35], [4.23, 2.06, 4.96], [2.06, 4.42, 8.78]], "Ta": [[10.69, 7.63, 7.35], [5.75, 0.74, 5.46], [0.51, 8.08, 4.4], [2.66, 5.13, 10.65], [4.23, 4.36, 2.11], [0.25, 4.89, 4.67], [4.36, 10.32, 0.78], [3.72, 1.44, 3.16], [4.04, 8.81, 6.02], [7.4, 8.79, 1.37], [8.62, 10.81, 7.39], [8.84, 3.42, 10.63], [8.57, 4.79, 3.17], [1.28, 9.73, 1.66], [7.72, 5.29, 8.2], [6.51, 5.51, 0.21], [0.12, 10.59, 9.22], [9.87, 10.56, 3.3], [0.9, 2.83, 9.12]]}}, "density": {"method": "The volume that VASP's r²SCAN+rVV10 gave after the learned potential's quench.", "known_error": "It was 4% from the measured density (root mean square) in 45 oxide glasses and dense films.", "g_per_cm3": 6.99}, "thermal_conductivity": {"method": "Calculated by the harmonic theory of Allen and Feldman, in r²SCAN+rVV10 without spin, by our plane-wave PAW DFT code. That relaxed the cell's atoms again at its volume, to 0.003 eV/Å, and found its force constants by perturbation theory, at 500 eV and Γ. They were interpolated to 4×4×4 wavevectors, with the long-ranged forces of the Born charges. A mode's diffusivity sums its couplings to the others by the heat flux, and we gave that sum's delta function a Gaussian's standard deviation of 1.1 meV, which is four spacings of the lower half of the modes. The modes have Bose–Einstein statistics, and the structure is frozen at every temperature. Anharmonicity, the long free paths of sound waves, any electrons' heat and a film's interfaces are left out.", "known_error": "It usually reads low, and it failed its check on films. For about 55 bulk oxide glasses at room temperature, it gave a median 0.8 of the measured value, and 0.65 to 1.1 for eight in ten. About a quarter of those were measured as diffusivities, which we multiplied by our own heat capacities. For 19 oxide and nitride films the median was 0.8 too, but that range was 0.5 to 1.6, and it predicted the changes between one laboratory's films no better than assuming none. In–Zn and In–Ga–Zn oxides read 0.45 to 0.75, and no oxide of Hf or Zr could be checked. Other temperatures are nearly unchecked, and the cold values can be much lower still, as Si₃N₄'s was at 100 K.", "at_300_k_w_per_m_k": 0.655, "along_x_y_and_z_at_300_k_w_per_m_k": [0.662, 0.674, 0.628], "by_temperature_w_per_m_k": {"100 K": 0.335, "150 K": 0.453, "200 K": 0.541, "250 K": 0.606, "300 K": 0.655, "400 K": 0.717, "500 K": 0.752, "600 K": 0.774}}, "dielectric_response": {"method": "Perturbation theory in r²SCAN+rVV10 by our DFT code, on a shifted 2×2×2 mesh, with the ions' part from the harmonic modes at Γ. One soft mode can dominate that part in a cell.", "known_error": "These weren't themselves checked against measurements. In 356 oxide cells both constants were a median 2% above those of a method in VASP, whose static constant erred by about 25% against measured oxides. That one was 1.6 to 1.8 times too high for five of nine films with much La or Zr, and only 0.4 to 0.6 of the four highest measured constants, those of Nb₂O₅, SrTa₂O₆, LaLuO₃ and a bismuth borate.", "electronic_dielectric_constant": 3.98, "static_dielectric_constant": 16.2, "mean_born_charges_e": {"Al": 3.18, "La": 4.38, "O": -2.31, "Ta": 5.47}}, "run_times": ["r²SCAN+rVV10 relaxation, perturbation theory with a field and Allen–Feldman sums in our DFT code (99 atoms): 619 s on 16 vCPUs (AMD EPYC)."]}